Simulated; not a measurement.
{"formula": "CuZn2(AsO4)2", "space_group": "P-1", "property": "magnetic ordering temperature, exchange couplings and magnons", "method": {"name": "r²SCAN fit to collinear orders' energies, with a classical Monte Carlo", "program": "The DFT code and UppASD 6.0.2", "known_error": "On insulators in our tests, it came within a quarter of the measured ordering temperature for 8 of 17, and was mostly too high."}, "notes": ["The couplings are from the energies of collinear orders, with the relaxed crystal held. 14 runs were made, in cells of up to 26 atoms. The k-meshes have 32 to 40 points.", "The Curie–Weiss temperature is much rougher than an ordering temperature, and can have the wrong sign where couplings compete.", "With the same couplings, quantum spins S would have mean-field and Curie–Weiss temperatures (S + 1)/S times as large as these classical ones.", "The remaining notes are on the crystal's structure and ground state.", "r²SCAN can choose the wrong magnetic order, or give one to a crystal that really has none."], "caution": "Some of these results are doubtful; see the notes after them.", "values": {"neel_temperature_K": null}, "structure": {"cell": {"a": 5.072, "b": 5.303, "c": 6.691, "alpha": 69.67, "beta": 86.9, "gamma": 67.95}, "sites": [["Cu", "1a", 0, 0, 0], ["Zn", "2i", 0.2708, 0.2364, 0.3131], ["As", "2i", 0.3638, 0.3602, 0.7751], ["O", "2i", 0.1318, 0.6984, 0.6518], ["O", "2i", 0.2327, 0.2074, 0.0068], ["O", "2i", 0.3166, 0.6284, 0.1664], ["O", "2i", 0.4094, 0.1541, 0.6217]], "relaxed_in": "r²SCAN", "starting_structure": "a measured one from the Crystallography Open Database"}, "ground_state": {"method": "r²SCAN", "program": "dft", "energy_above_hull_meV_per_atom": 0, "magnetic_order": "antiferromagnetic"}, "notes_on_the_results": {"notes": ["This fit gave KCuF₃ five times its measured temperature, so with spins on Cu none of the figures below is given as a value.", "They are fitted to E = −Σ J e·e over pairs of unit vectors, so a positive J favours parallel spins. There are 7 couplings, out to 8.2 Å, which take in those of longer bonds. They have as many terms as there are energies, so nothing tests the fit. The spins are Cu 1.0 μB, by the orders' net moments.", "The chief couplings in meV, each with the first atom's number of such neighbours and how their spins lie: Cu–Cu +0.08 (2 at 5.07 Å, parallel), −0.65 (2 at 5.30 Å, opposed), −0.04 (2 at 5.80 Å, opposed), −0.01 (2 at 6.69 Å, parallel), 0.00 (2 at 6.95 Å, opposed), −0.02 (2 at 7.58 Å, opposed), 0.00 (2 at 8.17 Å, parallel).", "All of one atom's couplings add up to: Cu +1.56 meV. In such a sum each counts as positive where it favours this order. In the model, parallel spins lie 1.4 meV per spin above this order, with the structure held.", "In the model this order is stable against every small turn, so no spiral, canting or other order lies lower.", "In a classical Monte Carlo (UppASD) it orders at 2.6 K, against 6.0 K in mean field. In one direction the order has next to no stiffness, so the Monte Carlo's figure depends much on the shape of the sample that was simulated, and isn't given as a value. The Curie–Weiss temperature is −4.9 K.", "Magnons, by UppASD's linear spin-wave theory without anisotropy: their band is 3.5 meV wide, and long waves travel at 2.2 km/s in the fastest direction and 0.27 in the slowest.", "The remaining notes are on the crystal's structure and ground state.", "Without a U, the gap in r²SCAN of a compound with moments on an open d shell can be several times too narrow."]}, "run_times": {"this_property": ["r²SCAN single point, 14 runs (26 atoms, spin-polarised): from 9 s (32 k-points) to 34 s (36 k-points) on 16 vCPUs, summing to 3.8 min.", "UppASD, classical Heisenberg Monte Carlo temperature scan with the model's ground state and spin waves (2 spins and 14 couplings per cell, supercells of some thousands of spins): 18 s on 16 vCPUs (AMD EPYC).", "Together these used 66 vCPU-minutes."]}}